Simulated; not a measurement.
{"formula": "CsAgO", "space_group": "I4/mmm", "property": "point defect", "of": {"defect": "Ag vacancy"}, "method": {"name": "r²SCAN+rVV10 supercell at one k-point, searched from several starting structures in PBEsol, corrected for its size, and set against HSE06's band edges", "program": "VASP 6.6.1, with our DFT code for the band edges and the permittivity, and pydefect 0.10.1 for the correction", "known_error": "This sort of defect wasn't checked systematically, but donors' levels deeper than 0.1 eV were 0.4 eV from measured ones on average, and anion vacancies' 0.6 eV, and localised holes were up to 0.8 eV too deep; formation energies were 0.5 eV off for Schottky and Frenkel pairs, nearly all in halides, and a like calculation of neutral oxygen vacancies was 0.8 eV off."}, "notes": ["Charges from +3 to −1 were calculated, in a supercell of 48 atoms whose images lie 11.8 Å apart. There, at one mean-value k-point, away from Γ, VASP relaxed 14 defect structures with PBEsol, and then, with r²SCAN+rVV10, the best at each charge that the defect held. A relaxation stops, often at its first step in the second functional, once it is predicted to gain under 4 meV more in the first or 8 meV in the second, and that gain is counted. One that runs out of steps may have up to 50 meV left. The size correction (after Kumagai and Oba) uses a static permittivity of 6.4 to 7.0 by axis.", "The remaining notes are on the crystal's structure and ground state.", "A measured crystal that otherwise matches it is reported with a distortion to a lower symmetry, which the calculated one lacks.", "r²SCAN+rVV10 puts Cu's and Ag's filled d levels too high, so such a compound's gap is typically 0.8 to 1.5 eV too narrow, and can close."], "caution": "Some of these results are doubtful; see the notes after them.", "values": {"host_band_gap_eV": 2.75, "stable_charges": [1, 0, -1], "transition_levels": [{"charges": "+1/0", "above_valence_band_eV": null, "below_conduction_band_eV": null}, {"charges": "0/-1", "above_valence_band_eV": 1.16, "below_conduction_band_eV": 1.58}], "formation_energy_with_fermi_level_at_valence_band_top_eV": {"+1": 0.88, "0": 1.29, "-1": 2.46}, "formation_energy_with_fermi_level_in_mid_gap_eV": 1.08, "growth_for_these_energies": {"favours_the_defect": "most", "chemical_potentials_from_elements_at_0_K_eV": {"Ag": -0.14}, "in_equilibrium_with": ["O₂ gas at 1000 K and 1 bar", "solid Cs₃AgO₂ (structure by analogy)"]}, "opposite_growth": {"chemical_potentials_from_elements_at_0_K_eV": {"Ag": 0.0}, "in_equilibrium_with": ["elemental Ag"], "adds_to_formation_energy_eV": 0.14}, "unpaired_electrons": {"+1": 0, "0": 1, "-1": 0}, "capture_of_a_carrier": {"charge_before": 0, "captures": "electron", "zero_phonon_line_eV": 1.58, "relaxation_energy_eV": 0.39, "mean_phonon_energy_meV": 35, "huang_rhys_factor": 11.2, "classical_barrier_to_nonradiative_capture_eV": 0.9, "emission_peak_if_radiative_eV": 1.19, "emission_width_at_300_K_eV": 0.36}}, "structure": {"cell": {"a": 10.131, "c": 6.129}, "sites": [["Cs", "8i", 0.3036, 0, 0], ["Ag", "8h", 0.3572, 0.3572, 0], ["O", "8j", 0.2144, 0.5, 0]], "relaxed_in": "r²SCAN+rVV10", "starting_structure": "a measured one from the Crystallography Open Database"}, "ground_state": {"method": "r²SCAN+rVV10", "program": "our DFT code", "energy_above_hull_meV_per_atom": 0, "magnetic_order": "none"}, "notes_on_the_results": {"notes": ["Aligned by the mean electrostatic potential, HSE06's valence-band top lies 0.71 eV below r²SCAN+rVV10's, and its conduction-band bottom 0.26 eV above r²SCAN+rVV10's, whose gap is 1.77 eV with the supercell's settings. Unless it is said below, a deep level stays put while those edges move, so its depth changes by that edge's shift.", "The level (+1/0) isn't settled, since if the localised hole comes out too deep, it comes out too near the valence band. The crossing (+1/−1) doesn't depend on that, and lies 0.79 eV above the valence-band top. At the level (0/−1) the hole is localised on and around one O (one with 1 Ag and 4 Cs neighbours), though it is at the point of spreading. Its energy is taken from the orbital that it empties, in the distorted cell with that orbital filled, since r²SCAN would spread it out, and moves with the valence-band top from r²SCAN to HSE06.", "At a charge of −1, its 2 nearest O (at first 2.05 Å away) move about 0.35 Å outwards. At a charge of +1, one O atom nearby moves 1.3 Å towards the site, and then has 1 O at 1.54 Å, while one other O atom moves 1.3 Å towards the site. At a charge of 0 the defect has the localised hole. 44% of its orbital is on one O, with 21% on one Ag and 18% in all on two more O, up to 4.6 Å away. The first O's bond to Ag, of 1.99 Å, shortens by 0.04 Å, and its 4 bonds to Cs, of 2.77 to 2.97 Å, lengthen by between 0.07 and 0.14 Å.", "At a charge of 0 the defect can capture an electron from the conduction-band bottom, which frees 1.58 eV. The atoms then move, by 3.3 amu^½ Å in mass-weighted distance, and give 0.39 eV to phonons, so the emission peaks at 1.19 eV. Of that relaxation, 0.20 eV is the correction for the cell's size, mostly for the ions' polarisation beyond it. The motion and its forces are only those within the cell. By the forces that set off that motion, the phonons' mean energy is 35 meV, and so the Huang–Rhys factor is 11. That makes the band 0.28 eV wide at half its height in the cold, and 0.36 eV at 300 K. The two states' parabolas cross 0.90 eV up, which is the classical barrier to capture without light. Any error in HSE06's gap passes into these energies. Stiff modes rule the phonons' mean energy, so the Huang–Rhys factor is a lower bound. In our tests in GaN, this method's emission peaks were 0.15 to 0.9 eV too low.", "Whether the perfect crystal traps a hole as deeply isn't known.", "These numbers aren't settled, and are only for information. Counted from the valence-band top, the runs put the level (+1/0) at 0.42 eV.", "O₂ is taken as no richer than at 1000 K and 1 bar, and all else is at 0 K. With the Fermi level less than 0.29 eV below the conduction-band bottom its energy is below zero, so it would form until it had pushed the Fermi level back.", "Only the nearest neighbours are listed, so longer bonds may be left out. HSE06 often makes so wide a gap too narrow, by a few tenths of an eV or, in the widest, by over 2 eV, so levels may lie further from one edge or both than is given, and one just inside the true gap may be missed. The edges' error also passes into the formation energies of charged states, and of those with a shallow or localised carrier.", "The remaining notes are on the crystal's structure and ground state.", "The crystal's relaxation began in space group I4/m with 12 atoms in the primitive cell, and ended within 0.03 Å of the higher symmetry of space group I4/mmm.", "Learned potentials relaxed some other structures of this formula and put them higher, and DFT didn't calculate them, so one may still be lower."]}, "run_times": {"this_property": ["Our DFT code, r²SCAN single point, 2 runs (12 atoms): 8 s (32 k-points) and 17 s (160 k-points) on 4 vCPUs (AMD EPYC).", "Our DFT code, r²SCAN single point with band energies, 2 runs (12 atoms, 32 k-points): 7 s (bands at 3 k-points) and 16 s (bands at 34 k-points) on 4 vCPUs (AMD EPYC).", "Our DFT code, HSE06 single point (12 atoms, 45 k-points): 41 s on 16 vCPUs (AMD EPYC).", "Our DFT code, r²SCAN single point with band energies (12 atoms, 81 k-points, bands at 4 k-points): 13 s on 4 vCPUs (AMD EPYC).", "Our DFT code, r²SCAN DFPT Γ-point phonons, permittivity and Born charges with their ground state (12 atoms, 45 k-points, further k-points of its own for the field's response): 34 s on 16 vCPUs (AMD EPYC).", "pydefect, finite-size charge corrections, 21 runs: 2 to 3 s each on 4 vCPUs (AMD EPYC), summing to 50 s.", "Its runs, timed or not, include those on the perfect crystal, and any on an element, but not those behind its hull of competing phases."]}}